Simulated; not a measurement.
{"material": "amorphous SiO₂/largely crystalline HfO₂ with an oxide layer of 75% Tb and 25% Mg", "family": "dipole layers between amorphous silica and largely crystalline hafnia", "design": {"dopant": "Tb", "codopant": "Mg", "share": 25}, "added_cations_1e14_per_cm2": {"Mg": 1.81, "Tb": 5.44}, "method": "Learned potentials made this structure. NEP89 quenched the two films, and PET-MAD relaxed them, and then, with every mass set to 25 u, melted the middle of the stack at 5000 K, held it at 3200 K for 4.5 ps, cooled it to 1400 K in 9 ps and then to 100 K, and relaxed it. r²SCAN in our DFT code at 500 eV (PAW, Γ point, dipole correction) then relaxed it for up to 12 steps, towards 0.12 eV/Å. Atoms tagged 0 stayed where the potentials put them, and those tagged 2 moved as one body. The undoped stacks' and crystalline oxides' values were calculated beforehand in our DFT code, with the same PAW files. A threshold shift is the vacuum step of a blank, which is the same stack with a layer of HfO₂, less this stack's. The learned potential is poor for open 4f shells, so it melted Y in place of Tb, and only the DFT relaxation tells the two apart. There Tb is trivalent, with its 4f electrons held in the core, so their levels are left out of the gap.", "check_against_measurements": "This method missed its check: for six elements, differences between mean shifts were 0.32 V off, where 0.25 was allowed and predicting no change gives 0.44. That supports a large change's direction, and not its size. The other quantities are unchecked. No measured shift was compared for Tb.", "limits": "There is no silicon channel, gate metal or fixed charge, and the layer was put at the interface by hand. The potentials have no explicit long-range electrostatics. PET-MAD's energies favour large dipoles more than r²SCAN's do, so it probably exaggerates differences between layers. The slab's free faces can set its gap. The melt's height is fixed by an assumed volume for each oxide, which the added thickness mostly repeats.", "note": "This is one small glass. Its step scatters from glass to glass by 0.6 to 1.2 V, depending on the layer, so only the mean of many is a prediction. A state's shares are as our DFT code divides it among the atoms, and another division would give other shares.", "caution": "Some of these results are doubtful; see the notes after them.", "zero_of_the_shifts": "The blank only adds HfO₂ to HfO₂, which should shift nothing, yet its vacuum step lies 0.26 ± 0.05 V from that of the stack with no layer, for an unknown cause. So the zero of these shifts is unsure by about that much, and those from the blank were mostly more negative than the measured ones.", "threshold_shift_of_all_cells_V": {"mean": -0.389, "standard_error": 0.071, "cells": 128, "mean_from_the_stack_with_no_layer": -0.124}, "r2SCAN": {"vacuum_step_hafnia_less_silica_eV": -0.535, "slab_gap_eV": 4.195, "highest_filled_state_shares": {"O": 0.96, "Si": 0.0, "Hf": 0.04, "Tb": 0.0, "Mg": 0.0}, "lowest_empty_state_shares": {"O": 0.55, "Si": 0.03, "Hf": 0.25, "Tb": 0.17, "Mg": 0.01}, "threshold_shift_V": -0.463, "largest_force_left_eV_per_angstrom": 0.118, "dopants": {"Mg": {"effective_coordination_number": 4.89, "oxygen_bond_angstrom": 2.094, "share_of_its_oxygens_on_Si": 0.27, "share_of_its_oxygens_on_Hf": 0.73}, "Tb": {"effective_coordination_number": 5.34, "oxygen_bond_angstrom": 2.288, "share_of_its_oxygens_on_Si": 0.64, "share_of_its_oxygens_on_Hf": 0.5}}, "Si_O_Si_bridges": 40, "oxygens_on_one_Si": 16, "O_O_bonds": 0}, "structure_from_the_learned_potentials": {"cell_angstrom": [10.5, 10.5, 29.0], "elements": "O O Si Si Si Si O Si O O O Si O O O O O O O O Si Si Si Si O O O O O O O Si O O O O O O Si O Si O O O Si Si Si Si O O Si Si Si O O O Si O O O O O O Si Si Si O O O O O O Hf O O O Hf O Hf O O Hf Hf O Hf O O O O Hf O Hf Hf O O O O O O O O O O O O O O O O Hf O O Hf Hf O Hf O O O O Hf Hf Hf O Hf Hf Hf Hf O O O O O O Hf O O O O Hf Hf O O Hf O Tb Tb Tb O O O Mg Tb O Tb Tb O Mg O O O O O", "tags": "0100001111100111010100100100001000100110110110111110111110110001001100001121112222212221222111221122212121111112122221121212122112112221121121211111111111111111111", "positions_angstrom": [[1.488, 1.186, 6.988], [3.855, 1.583, 9.98], [5.208, 3.607, 6.332], [2.001, 6.512, 8.553], [0.108, 1.765, 7.683], [2.524, 10.424, 6.762], [2.531, 5.438, 12.068], [7.897, 3.103, 13.088], [3.893, 0.918, 12.47], [8.208, 8.045, 15.444], [1.478, 4.324, 14.144], [10.142, 4.735, 7.982], [2.964, 9.984, 8.281], [10.114, 9.745, 9.927], [4.685, 9.7, 10.347], [6.572, 2.244, 12.838], [0.076, 7.246, 5.189], [9.989, 1.011, 11.885], [6.92, 10.474, 6.201], [7.08, 7.298, 13.132], [5.449, 0.636, 6.535], [6.545, 5.991, 6.474], [7.044, 4.121, 15.698], [3.738, 6.014, 6.197], [5.057, 3.62, 7.949], [6.732, 3.88, 9.937], [7.717, 6.801, 5.718], [5.443, 2.107, 5.855], [2.614, 6.814, 5.364], [1.752, 9.341, 5.83], [2.502, 6.978, 10.02], [5.653, 4.68, 9.012], [9.348, 0.839, 7.173], [1.266, 7.563, 7.557], [8.103, 8.416, 10.951], [9.539, 5.99, 7.162], [3.376, 6.123, 7.782], [7.831, 0.482, 10.43], [8.302, 7.193, 12.024], [9.103, 8.836, 6.303], [9.408, 9.06, 15.265], [0.206, 1.727, 9.309], [10.342, 3.314, 7.202], [8.63, 3.522, 11.72], [8.16, 4.463, 10.48], [9.23, 7.217, 6.118], [2.914, 1.516, 11.363], [9.829, 0.869, 13.463], [4.518, 5.205, 10.079], [9.194, 4.443, 9.262], [2.608, 4.05, 13.017], [4.172, 0.146, 9.16], [3.572, 6.181, 10.988], [7.884, 5.906, 11.1], [9.774, 7.062, 12.655], [1.786, 0.427, 10.956], [0.245, 0.612, 10.502], [7.96, 9.428, 8.398], [2.28, 2.899, 11.887], [8.943, 2.178, 13.977], [6.523, 4.466, 5.906], [3.907, 4.44, 5.769], [3.986, 0.092, 6.015], [8.467, 9.61, 9.933], [1.427, 7.761, 5.94], [8.323, 10.082, 6.971], [6.37, 10.368, 15.857], [7.486, 4.366, 14.049], [5.176, 6.732, 6.007], [1.083, 5.178, 8.593], [6.45, 5.825, 8.124], [5.37, 0.556, 8.154], [7.365, 1.955, 19.785], [2.47, 6.377, 15.517], [7.606, 4.329, 21.989], [9.403, 10.056, 16.561], [2.234, 9.569, 18.438], [0.461, 5.822, 17.731], [7.606, 8.11, 23.368], [0.611, 6.863, 21.787], [4.106, 4.335, 21.999], [5.857, 5.446, 22.272], [4.104, 8.113, 23.374], [9.695, 5.643, 20.052], [5.856, 0.202, 22.281], [0.606, 4.334, 21.998], [9.356, 1.564, 23.761], [9.084, 3.004, 19.533], [2.355, 1.569, 23.768], [4.106, 2.865, 23.392], [5.856, 1.566, 23.758], [2.072, 9.955, 14.839], [6.804, 6.968, 19.21], [2.771, 2.805, 19.407], [2.356, 9.261, 23.805], [2.356, 4.014, 23.811], [4.11, 10.441, 18.282], [4.112, 3.933, 13.621], [9.352, 4.009, 23.81], [0.609, 9.588, 21.988], [4.098, 1.616, 21.805], [3.616, 5.169, 17.63], [2.355, 6.819, 23.752], [5.783, 9.924, 13.119], [7.605, 1.611, 21.803], [0.328, 8.587, 19.096], [2.651, 8.975, 16.531], [5.634, 5.553, 20.114], [8.868, 10.133, 14.049], [4.011, 4.508, 19.449], [5.454, 7.768, 17.977], [4.094, 6.864, 21.788], [9.334, 9.829, 18.615], [0.608, 8.111, 23.373], [5.858, 9.257, 23.8], [2.356, 0.207, 22.286], [7.606, 9.584, 21.982], [2.354, 5.401, 20.18], [2.673, 7.619, 18.668], [4.104, 9.588, 21.989], [6.516, 8.771, 14.587], [0.606, 2.864, 23.393], [4.147, 1.301, 19.722], [9.357, 6.814, 23.74], [0.672, 1.982, 19.48], [9.356, 5.445, 22.272], [2.356, 5.451, 22.277], [0.9, 6.682, 19.538], [5.959, 0.411, 20.183], [5.859, 4.011, 23.811], [7.724, 8.754, 18.947], [2.318, 0.341, 20.161], [5.854, 6.817, 23.739], [0.608, 1.616, 21.806], [7.606, 2.862, 23.389], [5.517, 2.885, 19.404], [0.528, 3.248, 17.897], [9.355, 9.254, 23.798], [0.716, 0.507, 18.168], [9.384, 4.602, 18.291], [9.358, 0.201, 22.282], [3.219, 0.938, 15.337], [7.604, 6.858, 21.785], [3.762, 7.194, 16.848], [2.537, 8.764, 13.338], [5.456, 5.823, 13.801], [4.989, 1.433, 14.42], [8.067, 1.349, 16.116], [9.4, 0.569, 20.157], [0.671, 0.794, 14.285], [7.783, 5.788, 18.126], [4.133, 9.039, 12.186], [6.018, 0.802, 11.322], [6.33, 2.651, 15.689], [1.23, 6.909, 13.642], [1.804, 4.499, 16.438], [0.38, 8.53, 14.966], [6.049, 9.786, 17.975], [8.395, 3.743, 16.551], [4.976, 7.66, 15.094], [7.638, 0.85, 18.156], [4.459, 7.068, 11.977], [6.023, 5.314, 15.859]]}, "structure_after_r2SCAN": {"cell_angstrom": [10.5, 10.5, 29.0], "elements": "O O Si Si Si Si O Si O O O Si O O O O O O O O Si Si Si Si O O O O O O O Si O O O O O O Si O Si O O O Si Si Si Si O O Si Si Si O O O Si O O O O O O Si Si Si O O O O O O Hf O O O Hf O Hf O O Hf Hf O Hf O O O O Hf O Hf Hf O O O O O O O O O O O O O O O O Hf O O Hf Hf O Hf O O O O Hf Hf Hf O Hf Hf Hf Hf O O O O O O Hf O O O O Hf Hf O O Hf O Tb Tb Tb O O O Mg Tb O Tb Tb O Mg O O O O O", "tags": "0100001111100111010100100100001000100110110110111110111110110001001100001121112222212221222111221122212121111112122221121212122112112221121121211111111111111111111", "positions_angstrom": [[1.488, 1.186, 6.988], [3.857, 1.603, 9.956], [5.208, 3.607, 6.332], [2.001, 6.512, 8.553], [0.108, 1.765, 7.683], [2.524, 10.424, 6.762], [2.66, 5.499, 12.053], [7.996, 3.254, 13.045], [3.948, 0.965, 12.458], [8.402, 8.212, 15.384], [1.58, 4.46, 14.111], [10.142, 4.735, 7.982], [2.964, 9.984, 8.281], [10.164, 9.794, 9.866], [4.755, 9.746, 10.333], [6.673, 2.399, 12.777], [0.076, 7.246, 5.189], [9.996, 1.124, 11.776], [6.92, 10.474, 6.201], [7.183, 7.386, 13.098], [5.449, 0.636, 6.535], [6.545, 5.991, 6.474], [7.193, 4.324, 15.648], [3.738, 6.014, 6.197], [5.057, 3.62, 7.949], [6.732, 3.903, 9.962], [7.717, 6.801, 5.718], [5.443, 2.107, 5.855], [2.614, 6.814, 5.364], [1.752, 9.341, 5.83], [2.514, 7.007, 10.006], [5.653, 4.68, 9.012], [9.348, 0.839, 7.173], [1.266, 7.563, 7.557], [8.188, 8.496, 10.948], [9.539, 5.99, 7.162], [3.376, 6.123, 7.782], [7.89, 0.552, 10.356], [8.385, 7.25, 11.983], [9.103, 8.836, 6.303], [9.598, 9.22, 15.172], [0.256, 1.78, 9.29], [10.342, 3.314, 7.202], [8.727, 3.653, 11.677], [8.166, 4.537, 10.452], [9.23, 7.217, 6.118], [2.948, 1.552, 11.365], [9.935, 1.006, 13.352], [4.523, 5.218, 10.052], [9.163, 4.457, 9.219], [2.699, 4.113, 13.0], [4.172, 0.146, 9.16], [3.637, 6.249, 10.944], [7.905, 5.998, 11.029], [9.867, 7.106, 12.58], [1.813, 0.467, 10.964], [0.293, 0.653, 10.455], [7.96, 9.428, 8.398], [2.346, 2.957, 11.881], [9.078, 2.324, 13.882], [6.523, 4.466, 5.906], [3.907, 4.44, 5.769], [3.986, 0.092, 6.015], [8.514, 9.664, 9.904], [1.427, 7.761, 5.94], [8.323, 10.082, 6.971], [6.588, 10.584, 15.735], [7.603, 4.523, 13.991], [5.176, 6.732, 6.007], [1.083, 5.178, 8.593], [6.45, 5.825, 8.124], [5.37, 0.556, 8.154], [7.683, 2.279, 19.595], [2.898, 6.493, 15.292], [7.963, 4.654, 21.779], [9.652, 10.266, 16.413], [2.53, 9.846, 18.255], [0.846, 6.04, 17.539], [7.963, 8.434, 23.158], [0.968, 7.188, 21.576], [4.463, 4.659, 21.788], [6.214, 5.77, 22.062], [4.461, 8.437, 23.164], [10.024, 5.931, 19.835], [6.213, 0.526, 22.07], [0.963, 4.658, 21.788], [9.713, 1.888, 23.55], [9.387, 3.318, 19.369], [2.712, 1.893, 23.558], [4.463, 3.189, 23.182], [6.213, 1.89, 23.548], [2.237, 10.11, 14.682], [7.154, 7.231, 18.961], [3.116, 3.1, 19.143], [2.713, 9.586, 23.595], [2.713, 4.338, 23.601], [4.415, 10.703, 18.084], [4.19, 3.972, 13.629], [9.709, 4.334, 23.6], [0.966, 9.912, 21.778], [4.455, 1.94, 21.595], [3.949, 5.46, 17.517], [2.712, 7.143, 23.541], [5.97, 10.095, 13.004], [7.962, 1.936, 21.593], [0.643, 8.844, 18.906], [2.858, 9.153, 16.362], [6.013, 5.835, 19.906], [9.014, 10.25, 13.938], [4.363, 4.79, 19.311], [5.773, 8.034, 17.765], [4.451, 7.188, 21.578], [9.65, 10.089, 18.46], [0.965, 8.436, 23.163], [6.215, 9.582, 23.59], [2.713, 0.532, 22.076], [7.963, 9.908, 21.772], [2.696, 5.691, 19.992], [3.01, 7.915, 18.536], [4.461, 9.913, 21.778], [6.748, 8.965, 14.471], [0.963, 3.189, 23.182], [4.467, 1.59, 19.499], [9.714, 7.138, 23.53], [0.98, 2.224, 19.288], [9.713, 5.769, 22.062], [2.713, 5.776, 22.067], [1.236, 6.951, 19.34], [6.281, 0.709, 19.97], [6.216, 4.335, 23.601], [8.044, 9.023, 18.818], [2.639, 0.655, 19.95], [6.211, 7.141, 23.528], [0.965, 1.94, 21.595], [7.963, 3.187, 23.178], [5.853, 3.174, 19.197], [0.802, 3.466, 17.709], [9.712, 9.579, 23.588], [1.021, 0.761, 17.954], [9.715, 4.875, 18.089], [9.714, 0.526, 22.071], [3.318, 1.116, 15.263], [7.961, 7.182, 21.574], [4.039, 7.433, 16.724], [2.697, 8.844, 13.242], [5.457, 5.998, 13.798], [5.144, 1.576, 14.394], [8.266, 1.572, 15.991], [9.789, 0.871, 19.961], [0.818, 0.921, 14.092], [8.171, 6.119, 17.851], [4.325, 9.114, 12.164], [6.066, 1.003, 11.214], [6.458, 2.86, 15.655], [1.38, 6.996, 13.577], [2.199, 4.625, 16.337], [0.566, 8.675, 14.863], [6.351, 10.042, 17.882], [8.562, 3.928, 16.464], [5.177, 7.92, 14.964], [7.979, 1.094, 18.034], [4.566, 7.152, 11.87], [6.175, 5.521, 15.814]]}, "notes_on_the_results": {"known_limit": "Where our DFT code holds a lanthanide's 4f shell in the core, it uses pslibrary's PAW files with an added f projector. That projector was set by agreement with VASP, so a repeat in VASP isn't wholly independent. "}, "run_times": ["melt and quench of 2 cells with the learned potential PET-MAD, 64 runs (163 atoms): 2,876 to 5,284 s each on 4 vCPUs (AMD EPYC, Intel Xeon).", "r²SCAN relaxation in our DFT code, 128 runs (163 atoms): 132 to 1,214 s each on 16 vCPUs (AMD EPYC, Intel Xeon).", "HSE06 single point in our DFT code, 4 runs (163 atoms): 536 to 1,090 s each on 16 vCPUs (AMD EPYC, Intel Xeon)."]}